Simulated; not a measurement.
{"material": "amorphous SiO₂/largely crystalline HfO₂ with an oxide layer of 75% Ho and 25% Nb", "family": "dipole layers between amorphous silica and largely crystalline hafnia", "design": {"dopant": "Nb", "codopant": "Ho", "share": 75}, "added_cations_1e14_per_cm2": {"Ho": 5.44, "Nb": 1.81}, "method": "Learned potentials made this structure. NEP89 quenched the two films, and PET-MAD relaxed them, and then, with every mass set to 25 u, melted the middle of the stack at 5000 K, held it at 3200 K for 4.5 ps, cooled it to 1400 K in 9 ps and then to 100 K, and relaxed it. r²SCAN in our DFT code at 500 eV (PAW, Γ point, dipole correction) then relaxed it for up to 12 steps, towards 0.12 eV/Å. Atoms tagged 0 stayed where the potentials put them, and those tagged 2 moved as one body. The undoped stacks' and crystalline oxides' values were calculated beforehand in our DFT code, with the same PAW files. A threshold shift is the vacuum step of a blank, which is the same stack with a layer of HfO₂, less this stack's. The learned potential is poor for open 4f shells, so it melted Y in place of Ho, and only the DFT relaxation tells the two apart. There Ho is trivalent, with its 4f electrons held in the core, so their levels are left out of the gap.", "check_against_measurements": "This method missed its check: for six elements, differences between mean shifts were 0.32 V off, where 0.25 was allowed and predicting no change gives 0.44. That supports a large change's direction, and not its size. The other quantities are unchecked. No measured shift was compared for Ho. No measured shift was compared for Nb.", "limits": "There is no silicon channel, gate metal or fixed charge, and the layer was put at the interface by hand. The potentials have no explicit long-range electrostatics. PET-MAD's energies favour large dipoles more than r²SCAN's do, so it probably exaggerates differences between layers. The slab's free faces can set its gap. The melt's height is fixed by an assumed volume for each oxide, which the added thickness mostly repeats.", "note": "This is one small glass. Its step scatters from glass to glass by 0.6 to 1.2 V, depending on the layer, so only the mean of many is a prediction. A state's shares are as our DFT code divides it among the atoms, and another division would give other shares.", "caution": "Some of these results are doubtful; see the notes after them.", "zero_of_the_shifts": "The blank only adds HfO₂ to HfO₂, which should shift nothing, yet its vacuum step lies 0.26 ± 0.05 V from that of the stack with no layer, for an unknown cause. So the zero of these shifts is unsure by about that much, and those from the blank were mostly more negative than the measured ones.", "threshold_shift_of_all_cells_V": {"mean": -0.393, "standard_error": 0.077, "cells": 127, "mean_from_the_stack_with_no_layer": -0.137}, "r2SCAN": {"vacuum_step_hafnia_less_silica_eV": 0.251, "slab_gap_eV": 3.398, "highest_filled_state_shares": {"Si": 0.0, "O": 0.94, "Hf": 0.05, "Ho": 0.01, "Nb": 0.0}, "lowest_empty_state_shares": {"Si": 0.1, "O": 0.46, "Hf": 0.04, "Ho": 0.05, "Nb": 0.35}, "threshold_shift_V": -1.647, "largest_force_left_eV_per_angstrom": 0.395, "dopants": {"Ho": {"effective_coordination_number": 5.36, "oxygen_bond_angstrom": 2.235, "share_of_its_oxygens_on_Si": 0.26, "share_of_its_oxygens_on_Hf": 0.59}, "Nb": {"effective_coordination_number": 4.28, "oxygen_bond_angstrom": 1.884, "share_of_its_oxygens_on_Si": 0.0, "share_of_its_oxygens_on_Hf": 0.56}}, "Si_O_Si_bridges": 45, "oxygens_on_one_Si": 5, "O_O_bonds": 0}, "structure_from_the_learned_potentials": {"cell_angstrom": [10.5, 10.5, 29.0], "elements": "Si O O Si O O O O O O O O O O Si O O O O Si O Si O Si O O O Si O O Si O Si Si O O O O O Si O O Si Si Si Si Si O O O O O O Si Si O O O Si Si Si Si O O O O O O Si Si O O O O Hf O O Hf Hf O O Hf O O O O O Hf Hf O O Hf Hf O O Hf O O O O O Hf O O O Hf Hf Hf O O Hf O O O Hf O O O O O O O O Hf O Hf Hf Hf Hf O O O O O O O O Hf Hf Hf Hf O O O Ho Ho Nb O O Ho O Ho Nb O O O O O O Ho O O Ho O O O", "tags": "1001111100110100100000001010110110011001000101000001100100111100111110012212212222211111122211212111212122211212122211221122112121112212122211111111111111111111111111", "positions_angstrom": [[5.45, 5.111, 9.712], [6.033, 1.217, 6.132], [3.886, 8.082, 8.448], [3.316, 3.86, 11.726], [0.892, 1.385, 11.818], [10.125, 5.506, 12.253], [7.336, 1.945, 10.69], [6.902, 4.477, 10.187], [4.447, 2.524, 7.858], [1.002, 2.716, 5.095], [3.369, 2.164, 12.095], [6.372, 2.309, 13.165], [8.086, 0.843, 7.817], [1.77, 7.997, 9.776], [3.244, 1.565, 8.388], [6.092, 9.52, 7.664], [1.746, 4.126, 11.336], [9.304, 9.105, 7.866], [6.905, 5.936, 5.86], [1.547, 9.244, 5.699], [5.449, 5.414, 8.111], [9.769, 4.477, 8.327], [0.288, 3.91, 7.227], [2.596, 6.413, 5.822], [5.29, 9.286, 10.159], [10.462, 9.365, 5.419], [8.041, 9.438, 10.113], [6.982, 0.121, 6.834], [3.77, 4.39, 13.155], [4.265, 4.215, 10.426], [2.14, 1.703, 5.71], [9.568, 3.213, 11.049], [5.226, 7.932, 11.082], [4.805, 9.402, 8.635], [7.857, 9.764, 5.766], [8.738, 3.276, 8.733], [3.747, 7.878, 11.731], [8.753, 5.523, 7.637], [1.642, 5.239, 5.224], [2.394, 1.173, 11.227], [5.622, 3.816, 5.959], [9.032, 7.354, 5.803], [8.516, 5.862, 6.073], [7.25, 1.383, 12.268], [4.952, 2.414, 6.308], [9.915, 1.536, 11.231], [9.152, 8.893, 6.231], [4.192, 6.049, 5.802], [2.104, 0.169, 5.158], [2.278, 7.878, 5.117], [9.487, 4.816, 5.212], [2.564, 1.875, 9.79], [9.801, 0.741, 9.828], [5.515, 5.344, 6.475], [2.284, 7.912, 8.199], [9.046, 8.858, 12.58], [2.138, 6.531, 7.377], [2.01, 1.713, 7.346], [8.788, 10.263, 8.927], [2.301, 8.519, 11.282], [0.214, 4.605, 11.14], [7.963, 3.295, 10.117], [3.814, 0.082, 8.226], [1.738, 9.137, 7.302], [0.016, 5.092, 9.607], [8.933, 1.233, 12.497], [5.363, 6.569, 10.284], [2.691, 10.126, 11.146], [7.731, 9.104, 11.722], [0.465, 4.179, 5.637], [3.65, 2.209, 5.36], [6.601, 7.938, 11.94], [7.322, 10.14, 23.839], [2.074, 3.129, 23.856], [7.581, 8.379, 19.785], [2.074, 10.133, 23.844], [4.517, 6.626, 23.905], [2.453, 8.408, 19.826], [5.946, 3.129, 22.365], [9.761, 3.133, 23.902], [7.321, 3.136, 23.832], [0.701, 10.134, 22.372], [9.763, 6.636, 23.896], [3.446, 6.588, 19.801], [6.06, 10.126, 16.605], [8.741, 10.13, 20.002], [1.021, 1.409, 18.128], [5.013, 6.572, 18.497], [7.571, 4.757, 19.777], [2.074, 6.636, 23.855], [4.517, 3.124, 23.9], [0.703, 3.135, 22.381], [2.133, 4.791, 19.798], [8.695, 0.964, 17.862], [10.086, 4.884, 22.087], [5.032, 10.208, 18.358], [2.11, 8.381, 21.892], [6.17, 10.011, 20.09], [3.485, 10.114, 19.945], [1.266, 8.313, 12.455], [7.358, 8.383, 21.887], [10.196, 6.714, 18.671], [10.085, 8.385, 22.081], [10.34, 5.26, 15.282], [2.113, 4.886, 21.899], [8.616, 8.384, 23.469], [3.366, 1.376, 23.478], [7.664, 1.512, 19.773], [0.617, 10.025, 16.503], [7.36, 4.891, 21.883], [2.347, 1.457, 19.717], [4.517, 10.126, 23.903], [1.131, 8.272, 18.244], [9.763, 10.134, 23.895], [8.613, 1.384, 23.466], [7.357, 1.384, 21.881], [6.233, 1.523, 18.32], [8.724, 6.628, 20.031], [10.085, 1.387, 22.082], [4.83, 1.377, 22.081], [6.258, 3.164, 20.311], [8.203, 3.171, 15.881], [4.835, 4.88, 22.09], [3.366, 8.376, 23.478], [3.402, 3.276, 19.515], [2.196, 8.73, 16.465], [8.613, 4.884, 23.47], [10.16, 10.208, 18.478], [5.948, 10.13, 22.37], [0.922, 6.654, 20.288], [6.354, 8.091, 18.127], [9.578, 8.328, 15.157], [2.11, 1.388, 21.893], [4.834, 8.378, 22.087], [8.718, 3.154, 19.681], [7.323, 6.635, 23.848], [9.025, 8.406, 18.078], [0.704, 6.634, 22.378], [5.952, 6.63, 22.375], [3.369, 4.877, 23.483], [7.245, 1.372, 16.424], [3.718, 8.479, 17.866], [0.945, 10.156, 20.142], [2.922, 10.444, 15.555], [10.483, 7.086, 13.7], [2.035, 5.105, 16.114], [8.665, 4.935, 16.068], [1.106, 5.266, 18.087], [5.619, 2.506, 15.931], [4.783, 3.245, 17.812], [0.629, 1.652, 15.016], [4.478, 2.57, 14.203], [1.834, 1.329, 16.316], [7.53, 6.281, 15.533], [6.153, 6.672, 20.259], [1.901, 7.187, 15.33], [8.093, 0.102, 15.152], [6.807, 10.362, 12.252], [2.84, 2.98, 15.931], [9.934, 10.297, 14.302], [8.907, 5.3, 17.896], [1.05, 3.138, 20.312], [7.656, 8.504, 16.156], [3.836, 5.352, 17.32], [6.226, 4.943, 18.263], [3.586, 1.15, 17.969]]}, "structure_after_r2SCAN": {"cell_angstrom": [10.5, 10.5, 29.0], "elements": "Si O O Si O O O O O O O O O O Si O O O O Si O Si O Si O O O Si O O Si O Si Si O O O O O Si O O Si Si Si Si Si O O O O O O Si Si O O O Si Si Si Si O O O O O O Si Si O O O O Hf O O Hf Hf O O Hf O O O O O Hf Hf O O Hf Hf O O Hf O O O O O Hf O O O Hf Hf Hf O O Hf O O O Hf O O O O O O O O Hf O Hf Hf Hf Hf O O O O O O O O Hf Hf Hf Hf O O O Ho Ho Nb O O Ho O Ho Nb O O O O O O Ho O O Ho O O O", "tags": "1001111100110100100000001010110110011001000101000001100100111100111110012212212222211111122211212111212122211212122211221122112121112212122211111111111111111111111111", "positions_angstrom": [[5.502, 5.176, 9.72], [6.033, 1.217, 6.132], [3.886, 8.082, 8.448], [3.441, 3.906, 11.705], [0.963, 1.402, 11.773], [10.213, 5.715, 12.106], [7.282, 2.206, 10.912], [7.006, 4.679, 10.199], [4.447, 2.524, 7.858], [1.002, 2.716, 5.095], [3.476, 2.221, 12.051], [6.659, 2.243, 13.59], [8.086, 0.843, 7.817], [1.754, 8.043, 9.759], [3.244, 1.565, 8.388], [6.092, 9.52, 7.664], [1.85, 4.197, 11.335], [9.304, 9.105, 7.866], [6.905, 5.936, 5.86], [1.547, 9.244, 5.699], [5.449, 5.414, 8.111], [9.769, 4.477, 8.327], [0.288, 3.91, 7.227], [2.596, 6.413, 5.822], [5.273, 9.325, 10.158], [10.462, 9.365, 5.419], [8.021, 9.52, 10.095], [6.982, 0.121, 6.834], [4.003, 4.449, 13.064], [4.355, 4.21, 10.364], [2.14, 1.703, 5.71], [9.662, 3.303, 11.07], [5.171, 7.981, 11.093], [4.805, 9.402, 8.635], [7.857, 9.764, 5.766], [8.732, 3.307, 8.808], [3.684, 7.936, 11.726], [8.753, 5.523, 7.637], [1.642, 5.239, 5.224], [2.489, 1.249, 11.205], [5.622, 3.816, 5.959], [9.032, 7.354, 5.803], [8.516, 5.862, 6.073], [7.36, 1.456, 12.418], [4.952, 2.414, 6.308], [10.002, 1.619, 11.152], [9.152, 8.893, 6.231], [4.192, 6.049, 5.802], [2.104, 0.169, 5.158], [2.278, 7.878, 5.117], [9.487, 4.816, 5.212], [2.567, 1.958, 9.763], [9.83, 0.804, 9.768], [5.515, 5.344, 6.475], [2.284, 7.912, 8.199], [8.949, 8.939, 12.559], [2.138, 6.531, 7.377], [2.01, 1.713, 7.346], [8.806, 10.293, 8.913], [2.291, 8.65, 11.231], [0.337, 4.714, 11.108], [8.011, 3.443, 10.231], [3.814, 0.082, 8.226], [1.738, 9.137, 7.302], [0.109, 5.095, 9.544], [9.03, 1.254, 12.386], [5.314, 6.63, 10.276], [2.794, 10.21, 11.022], [7.654, 9.204, 11.694], [0.465, 4.179, 5.637], [3.65, 2.209, 5.36], [6.538, 8.034, 11.946], [7.572, 10.936, 23.41], [2.325, 3.924, 23.427], [7.845, 9.176, 19.376], [2.325, 10.929, 23.415], [4.768, 7.421, 23.476], [2.685, 9.208, 19.44], [6.197, 3.925, 21.936], [10.012, 3.928, 23.473], [7.572, 3.932, 23.403], [0.952, 10.93, 21.943], [10.014, 7.432, 23.467], [3.73, 7.452, 19.514], [6.155, 10.891, 16.102], [9.013, 10.931, 19.621], [1.184, 2.202, 17.732], [5.263, 7.368, 18.187], [7.88, 5.564, 19.353], [2.324, 7.432, 23.426], [4.768, 3.919, 23.471], [0.954, 3.931, 21.952], [2.495, 5.586, 19.34], [8.916, 1.682, 17.402], [10.337, 5.679, 21.658], [5.257, 11.007, 17.964], [2.361, 9.177, 21.464], [6.43, 10.775, 19.68], [3.75, 10.876, 19.534], [1.194, 8.66, 12.361], [7.609, 9.179, 21.458], [10.476, 7.494, 18.255], [10.335, 9.181, 21.652], [10.718, 5.79, 15.026], [2.364, 5.682, 21.47], [8.867, 9.18, 23.04], [3.616, 2.172, 23.049], [7.956, 2.271, 19.35], [0.894, 10.763, 16.119], [7.61, 5.687, 21.454], [2.567, 2.259, 19.322], [4.768, 10.922, 23.474], [1.41, 9.038, 17.808], [10.014, 10.93, 23.466], [8.864, 2.18, 23.038], [7.608, 2.18, 21.452], [6.534, 2.191, 17.907], [8.988, 7.416, 19.614], [10.336, 2.183, 21.654], [5.081, 2.173, 21.652], [6.497, 3.965, 19.802], [8.441, 3.822, 15.453], [5.086, 5.676, 21.661], [3.616, 9.171, 23.049], [3.705, 3.964, 19.344], [2.522, 9.503, 16.086], [8.864, 5.679, 23.041], [10.383, 10.977, 18.081], [6.198, 10.925, 21.941], [1.184, 7.452, 19.854], [6.634, 8.86, 17.698], [10.006, 8.867, 15.087], [2.36, 2.184, 21.464], [5.084, 9.173, 21.658], [8.976, 3.93, 19.244], [7.574, 7.431, 23.42], [9.267, 9.196, 17.715], [0.955, 7.43, 21.949], [6.203, 7.426, 21.946], [3.62, 5.673, 23.054], [7.413, 2.048, 15.935], [4.012, 9.217, 17.443], [1.194, 10.924, 19.72], [3.136, 11.377, 15.073], [10.28, 7.467, 13.475], [2.369, 5.844, 15.849], [8.994, 5.535, 15.717], [1.31, 6.02, 17.699], [5.785, 3.364, 15.788], [5.203, 3.992, 17.794], [0.607, 2.304, 14.594], [4.535, 2.665, 14.318], [1.831, 2.126, 15.894], [8.123, 6.932, 14.858], [6.418, 7.476, 19.845], [2.374, 7.887, 15.099], [8.437, 0.576, 14.902], [6.784, 10.488, 12.214], [2.865, 3.688, 15.557], [10.288, 10.73, 14.092], [9.139, 6.066, 17.506], [1.313, 3.961, 19.854], [7.952, 9.143, 15.816], [3.927, 5.908, 17.419], [6.526, 5.808, 17.831], [3.842, 1.957, 17.618]]}, "notes_on_the_results": {"known_limit": "Where our DFT code holds a lanthanide's 4f shell in the core, it uses pslibrary's PAW files with an added f projector. That projector was set by agreement with VASP, so a repeat in VASP isn't wholly independent. "}, "run_times": ["melt and quench of 2 cells with the learned potential PET-MAD, 64 runs (166 atoms): 2,017 to 4,886 s each on 4 vCPUs (AMD EPYC, Intel Xeon).", "r²SCAN relaxation in our DFT code, 128 runs (166 atoms): 128 to 1,450 s each on 16 vCPUs (AMD EPYC, Intel Xeon).", "HSE06 single point in our DFT code, 4 runs (166 atoms): 413 to 630 s each on 16 vCPUs (AMD EPYC)."]}